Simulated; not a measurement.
{"formula": "Ti8Ga4CN3", "space_group": "P-3m1", "property": "relaxed structure and formation energy", "method": {"name": "r²SCAN", "program": "dft", "known_error": "On alloys and other crystals with few anions or none in our tests, it missed measured formation enthalpies by 0.05 eV per atom and volumes by 1.5% on average. Its competing phases and elements may have used any of our builds. Put on one zero, their energies agreed within 0.13 meV per atom in nine of ten, but about one magnetic run in fifty ended in another state."}, "notes": ["A learned potential took the relaxation's first steps, and DFT finished it. No distortion of lower symmetry was looked for, except any that an order of spins or orbitals brings, so the crystal may be unstable against one.", "The hull is built from a list of measured and predicted phases of these elements, in the same method. Most of those were relaxed by a learned potential and then loosely by DFT, which in a few left the potential's cell as it was.", "In our tests the cohesive energies of 22 transition metals missed by 0.4 eV per atom on average, and a compound carries its elements' errors in proportion.", "The states at the Fermi level are averaged over about 0.1 eV.", "A label such as Ti1 counts that element's sites, in the structure's order.", "Our list of phases has no other structure of this formula, so none was compared."], "values": {"formation_energy_eV_per_atom": -1.206, "energy_above_hull_meV_per_atom": 2, "cohesive_energy_eV_per_atom": 5.63, "band_gap_eV": 0.0, "states_at_fermi_level_per_eV_per_atom": 0.41, "unenhanced_sommerfeld_coefficient_mJ_per_K2_per_mol_of_atoms": 0.97, "density_g_per_cm3": 5.69, "volume_Å3_per_atom": 13.07, "magnetic_order": "none", "dimensions_of_bonding": 3, "is_polar": false, "nearest_neighbours_Å": {"Ti–N": 2.08, "Ti–C": 2.09, "Ti–Ga": 2.77}, "neighbours": {"Ti1": "3 C at 2.09 Å, 3 Ga at 2.80 Å and 9 Ti (3 at 2.90 and 6 at 3.02 Å)", "Ti2, Ti3 and Ti4": "3 N at 2.08 to 2.09 Å, 3 Ga at 2.77 to 2.78 Å and 9 Ti at 2.87 to 3.02 Å", "Ga1 and Ga2": "6 Ti at 2.77 to 2.80 Å and 6 Ga at 3.02 Å [anticuboctahedron]", "C": "6 Ti at 2.09 Å [CTi₆ octahedron]", "N1 and N2": "6 Ti at 2.08 to 2.09 Å [NTi₆ octahedron]"}, "lowest_mixture_of_other_formulas": [{"formula": "Ti2GaN", "space_group": "P6_3/mmc", "share_of_atoms": 0.75, "formation_energy_eV_per_atom": -1.325, "structure_is_from": "the Materials Project"}, {"formula": "Ti2GaC", "space_group": "P6_3/mmc", "share_of_atoms": 0.25, "formation_energy_eV_per_atom": -0.852, "structure_is_from": "the Materials Project"}], "energy_above_that_mixture_meV_per_atom": 2}, "structure": {"cell": {"a": 3.018, "c": 26.504}, "sites": [["Ti", "2d", "1/3", "2/3", 0.0437], ["Ti", "2d", "1/3", "2/3", 0.2083], ["Ti", "2d", "1/3", "2/3", 0.5432], ["Ti", "2d", "1/3", "2/3", 0.7055], ["Ga", "2d", "1/3", "2/3", 0.3756], ["Ga", "2d", "1/3", "2/3", 0.8736], ["C", "1a", 0, 0, 0], ["N", "1b", 0, 0, 0.5], ["N", "2c", 0, 0, 0.2511]], "relaxed_in": "r²SCAN", "before_relaxation": {"source": "a calculated one, made by putting other elements into a structure from the Materials Project or the Crystallography Open Database and relaxing it with the learned potential PET-OMat", "space_group": "P-3m1", "cell": {"a": 3.036, "c": 26.721}, "sites": [["Ti", "2d", "1/3", "2/3", 0.0433], ["Ti", "2d", "1/3", "2/3", 0.2085], ["Ti", "2d", "1/3", "2/3", 0.5427], ["Ti", "2d", "1/3", "2/3", 0.706], ["Ga", "2d", "1/3", "2/3", 0.3757], ["Ga", "2d", "1/3", "2/3", 0.8737], ["C", "1a", 0, 0, 0], ["N", "1b", 0, 0, 0.5], ["N", "2c", 0, 0, 0.2513]]}}, "notes_on_the_results": {"notes": ["Through its 3 C, Ti1 shares edges with 3 Ti, and corners with 9 Ti (Ti–C–Ti 92 to 180°). Through their 3 N, Ti2 to Ti4 each share edges with 3 Ti, and corners with 9 Ti (Ti–N–Ti 93 to 180°). That count leaves out Ga.", "The formation energy is relative to ω-Ti (lower in r²SCAN than its usual form), α-Ga, graphite and N₂ molecules.", "No lower state came from starting with parallel or opposed spins. The first, coarse run had moments, which died in the relaxation."]}, "run_times": {"relaxation_and_ground_state": ["The learned potential PET-MAD, first guess at the structure, which DFT may not use (16 atoms): 15 s on 4 vCPUs (Intel Xeon).", "r²SCAN single point, 3 runs (16 atoms): from 10 s (225 k-points, light settings) to 14 s (64 k-points, spin-polarised) on 4 vCPUs (AMD EPYC), summing to 35 s.", "r²SCAN single point, 10 runs: from 7 s (16 atoms, 512 k-points) to 41 s (32 atoms, 144 k-points, spin-polarised, light settings) on 16 vCPUs (AMD EPYC), summing to 2.2 min.", "r²SCAN relaxation, 3 runs (16 atoms): from 17 s (512 k-points, 4 steps) to 25 s (225 k-points, spin-polarised, 5 steps) on 16 vCPUs (AMD EPYC), summing to 65 s.", "r²SCAN single point with band energies (16 atoms, 338 k-points, bands at 122 k-points): 12 s on 16 vCPUs (AMD EPYC).", "Together these used 60 vCPU-minutes."]}}